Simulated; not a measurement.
{"formula": "Li2CuSn", "space_group": "F-43m", "property": "relaxed structure and formation energy", "method": {"name": "r²SCAN", "program": "dft", "known_error": "On alloys and other crystals with few anions or none in our tests, it missed measured formation enthalpies by 0.05 eV per atom and volumes by 1.5% on average. Its competing phases and elements may have used one too. Put on one zero, their energies agreed within 0.13 meV per atom in nine of ten, but about one magnetic run in fifty ended in another state."}, "notes": ["A learned potential took the relaxation's first steps, and DFT finished it. No distortion of lower symmetry was looked for, except any that an order of spins or orbitals brings, so the crystal may be unstable against one.", "The values with spin–orbit coupling rest on a further run, with no atom moved. All the others leave it out.", "The hull is built from a list of measured and predicted phases of these elements, in the same method. Most of those were relaxed by a learned potential and then loosely by DFT, which in a few left the potential's cell as it was.", "In our tests the cohesive energies of 22 transition metals missed by 0.4 eV per atom on average, and a compound carries its elements' errors in proportion.", "The states at the Fermi level are averaged over about 0.1 eV.", "A label such as Li1 counts that element's sites, in the structure's order.", "The formation energy is relative to bcc Li, fcc Cu and grey Sn.", "Our list of phases has no other structure of this formula, so none was compared.", "r²SCAN puts grey tin, the reference for Sn, about 0.1 eV per atom too far below white tin, the metal (against the real difference in Mehl et al., arXiv:2010.07168). So a metal's formation energy can be about 0.1 eV too high for each Sn atom, as our fit to measured intermetallics also finds, with a wide scatter. That changes its energy above the hull only where elemental Sn is a competing phase."], "values": {"formation_energy_eV_per_atom": -0.334, "energy_above_hull_meV_per_atom": 0, "cohesive_energy_eV_per_atom": 2.91, "band_gap_eV": 0.0, "states_at_fermi_level_per_eV_per_atom": 0.25, "unenhanced_sommerfeld_coefficient_mJ_per_K2_per_mol_of_atoms": 0.59, "density_g_per_cm3": 5.32, "volume_Å3_per_atom": 15.31, "magnetic_order": "none", "formation_energy_with_spin_orbit_eV_per_atom": -0.334, "band_gap_with_spin_orbit_eV": 0.0, "states_at_fermi_level_with_spin_orbit_per_eV_per_atom": 0.25, "dimensions_of_bonding": 3, "is_polar": false, "nearest_neighbours_Å": {"Li–Cu": 2.71, "Li–Li": 2.71, "Li–Sn": 2.71}, "neighbours": {"Li1": "4 Li at 2.71 Å, 4 Sn at 2.71 Å and 6 Cu at 3.13 Å", "Li2": "4 Cu at 2.71 Å, 4 Li at 2.71 Å and 6 Sn at 3.13 Å", "Cu": "10 Li (4 at 2.71 and 6 at 3.13 Å) and 4 Sn at 2.71 Å", "Sn": "10 Li (4 at 2.71 and 6 at 3.13 Å) and 4 Cu at 2.71 Å"}, "lowest_mixture_of_other_formulas": [{"formula": "Li13Sn5", "space_group": "P-3m1", "share_of_atoms": 0.562, "formation_energy_eV_per_atom": -0.439, "structure_is_from": "the Materials Project"}, {"formula": "Li2CuSn2", "space_group": "I4_1/amd", "share_of_atoms": 0.234, "formation_energy_eV_per_atom": -0.321, "structure_is_from": "the Materials Project"}, {"formula": "Cu", "share_of_atoms": 0.203}], "energy_above_that_mixture_meV_per_atom": -11}, "measured": ["Measured at an unlisted temperature: a = 6.282 Å (Zeitschrift für Metallkunde 59, 47, 1968; COD 1525056). The relaxed volume is 1.2% smaller.", "Measured: volume 15.49 Å³/atom (diffraction)."], "structure": {"cell": {"a": 6.257}, "sites": [["Li", "4a", 0, 0, 0], ["Li", "4c", 0.25, 0.25, 0.25], ["Cu", "4b", 0.5, 0.5, 0.5], ["Sn", "4d", 0.75, 0.75, 0.75]], "relaxed_in": "r²SCAN", "before_relaxation": {"source": "a measured one from the Crystallography Open Database", "space_group": "F-43m", "cell": {"a": 6.282}, "sites": [["Li", "4a", 0, 0, 0], ["Li", "4c", 0.25, 0.25, 0.25], ["Cu", "4b", 0.5, 0.5, 0.5], ["Sn", "4d", 0.75, 0.75, 0.75]]}}, "notes_on_the_results": {"notes": ["The relaxed crystal is itself among the listed phases, one from the Materials Project, and the Materials Project or the COD lists a sample in its space group.", "No moments survive from a start with parallel spins."]}, "run_times": {"relaxation_and_ground_state": ["r²SCAN single point, 3 runs (4 atoms): from 4 s (8×8×8 k-mesh, light settings) to 5 s (8×8×8 k-mesh, spin-polarised, light settings) on 4 vCPUs (AMD EPYC), summing to 14 s.", "r²SCAN relaxation, 2 runs (4 atoms, 5 steps): 7 s (9×9×9 k-mesh) and 13 s (15×15×15 k-mesh) on 4 vCPUs (AMD EPYC).", "r²SCAN single point with band energies (4 atoms, 9×9×9 k-mesh, bands at 132 k-points): 7 s on 4 vCPUs (AMD EPYC).", "r²SCAN single point with density of states (4 atoms, 13×13×13 k-mesh): 8 s on 4 vCPUs (AMD EPYC).", "r²SCAN+SOC single point with density of states (4 atoms, 13×13×13 k-mesh): 8 s on 16 vCPUs (AMD EPYC).", "Together these used 5.4 vCPU-minutes."]}}